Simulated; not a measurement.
{"formula": "Mg8AuGa2", "space_group": "C2/m", "property": "Bader charges", "method": {"name": "r²SCAN, with Bader's analysis of the density", "program": "our DFT code", "known_error": "In our tests on over 100 crystals, our DFT code's and VASP's mean charges of an element differed by 0.01 e in the median, and by about 0.3 e at most, in perchlorates, where our DFT code's match a calculation with all the electrons."}, "notes": ["Sites are numbered by element in the order of the structure's list, and are given only where an element's atoms differ by 0.05 e or more.", "A Bader charge is not an oxidation state: in a salt it's usually smaller, and in an alloy it also counts how the atoms share the space.", "Our own script averages the atoms' charges, and gives any maximum of the density on a bond between two like atoms of a non-metal or metalloid to those atoms.", "Electrons between the atoms, as in an electride, count as an atom's unless the density has a maximum there.", "The values leave out spin–orbit coupling."], "values": {"mean_charges_e": {"Mg": 1.4, "Au": -4.16, "Ga": -3.52}, "charges_of_unlike_sites_e": {"Mg1": 1.35, "Mg2": 1.46, "Mg3": 1.36, "Mg4": 1.43}, "mean_basin_volumes_Å3": {"Mg": 8.4, "Au": 54.6, "Ga": 49.8}}, "structure": {"cell": {"a": 15.675, "b": 4.567, "c": 6.715, "beta": 113.22}, "sites": [["Mg", "4i", 0.0969, 0, 0.4422], ["Mg", "4i", 0.165, 0, 0.9354], ["Mg", "4i", 0.3095, 0, 0.7246], ["Mg", "4i", 0.4771, 0, 0.2145], ["Au", "2a", 0, 0, 0], ["Ga", "4i", 0.3215, 0, 0.3223]], "relaxed_in": "r²SCAN", "starting_structure": "a calculated one from the Alexandria database"}, "ground_state": {"method": "r²SCAN", "program": "our DFT code", "energy_above_hull_meV_per_atom": 35, "magnetic_order": "none"}, "run_times": {"this_property": ["Our DFT code, r²SCAN single point with Bader charges (11 atoms, 432 k-points): 18 s on 16 vCPUs (AMD EPYC)."]}}